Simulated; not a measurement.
{"film": "amorphous In–Ga–Zn oxide (In:Ga:Zn = 2:1:1)", "defect": "an oxygen vacancy", "method": "Plane-wave PAW DFT in VASP 6.6.1, with the potentials In_d, Ga_d_GW, Zn, O and H, at 450 eV, in a periodic amorphous cell of about 72 metal atoms, made self-consistent at the one k-point (¼, ¼, ¼). Each run begins with a rough one in PBEsol, which in a charged cell gives a BRMIX warning, as it starts from neutral atoms. Every run is a single point at a structure that r²SCAN relaxed in our DFT code, in a cell that a learned potential had quenched. A defect's structure is a minimum from a search about one site. It needn't be the lowest there, nor its charge the stable one. The cell has one defect for about 100 O, and a uniform background cancels any charge. Its O are matched to the perfect film's by the least movement, which also names any vacant site, and a distance from the defect is from the nearest of that site and its H. r²SCAN and LAK are meta-GGAs, and HSE06 is a screened hybrid. A quadrupole coupling, as NMR sees it, is C_Q = eQV_zz/h, where V_zz is the largest principal value in size of the electric field gradient at the nucleus, with the atoms at rest and no spin. η is that tensor's asymmetry, from 0 to 1, and near 1 the sign of C_Q means little. Q is 2.85783 for ²H, −25.58 for ¹⁷O, 772 for ¹¹⁵In, 107 for ⁷¹Ga and 122 for ⁶⁷Zn, in mb (Pyykkö, Mol. Phys. 116, 1328, 2018), the last good to 8%. The cores are frozen, so their polarisation is left out. The atoms described are any H, any hydroxyl's O, the nearest metal to any H on metal and, where electrons are trapped, the nearby metal or pair of metals whose spheres gain most s electrons in r²SCAN. Beside an H, those must also match the metals that hold the electrons in our DFT code. If that leaves no O or no metal, the most changed one is added, which is that within 4 Å whose 1s level the defect moves most, up or down. In, Ga and Zn count as bonded to O within 2.65, 2.35 and 2.5 Å, and to H within 2.45, 2.2 and 2.25, and H to O within 1.3.", "film's_making": "The film is modelled by 8 cubic, periodic and stoichiometric cells of 171 atoms, with no surface and no hydrogen of their own. A learned potential cooled each from a melt, at 10 K/ps from 1,900 to 700 K, at no pressure. r²SCAN relaxed the cells to zero pressure, though a cube keeps a shear stress of about 1 GPa, and aged them: it put a vacancy (neutral, and +2) or a proton at each O, or a hydride beside each metal atom, relaxed, undid that and relaxed again, and kept any form that was over 0.04 eV lower with no O–O or metal–metal bond. A wider search can still find lower ones. A sputtered or ALD film isn't made so, and its structure may differ.", "known_errors": "Against PySCF's r²SCAN with all electrons in 11 small molecules, the gradients at In, Ga and Zn were on average 10 to 12% too small with the usual potentials, and 2 to 4% with semicore ones, which free the next s and p shells. With either they were about 4% too small at O, and 3% too large at H. In four cells of amorphous InGaZnO₄, semicore potentials raised In's by 10%, Ga's by 9% and Zn's by 4%. No value here is corrected for that. In five defects' cells with the usual potentials, a cutoff of 600 eV or four k-points moved an element's in r²SCAN by under 1% on average. No larger cell was tried, and no second code has repeated a film.", "lab_check": "Against seven measured couplings of Zn, Ga and O in crystalline oxides and hydroxides, r²SCAN's median miss was 20%, which misses our bar of 15%, LAK's 20% and HSE06's 18%. r²SCAN's were 20 to 26% too small at three Ga, 43% at the one Zn, and up to 17% too large at three O. With semicore potentials, which we tried afterwards, its median miss was 18%. We found none at In or H, or in a film.", "series": "Quadrupole couplings: oxygen vacancies in amorphous In–Ga–Zn oxide (In:Ga:Zn = 2:1:1)", "cell": {"name": "cell 5, site 146", "atoms_with_no_defect": "In36 Ga18 Zn18 O99", "side_Å": 13.19, "film's_density_g/cm³": 6.1}, "charge": "0", "metals_about_the_vacant_site_in_the_perfect_film": "InGaZn", "atoms_within_4_Å_of_the_defect_or_described_below,_by_their_numbers_in_this_cell,_xyz_in_Å": "the vacant site: 0.00 0.00 0.00; Ga 42: -0.79 -1.02 0.61; In 11: -0.70 1.53 -0.72; Zn 54: 1.96 0.18 0.46; O 161: 1.55 2.02 -0.16; O 98: 1.81 -1.86 0.58; O 147: -0.86 -2.69 -0.41; O 153: -0.41 -1.63 2.35; O 135: -2.69 -0.91 0.74; O 104: -0.79 2.74 1.01; O 75: -2.42 0.86 -1.98; O 113: 0.29 2.13 -2.58; In 32: 1.05 -3.36 -0.77; O 152: 2.67 0.38 2.43; O 119: 2.24 -0.52 -2.90; O 164: 3.71 -0.24 -0.29; In 14: 0.93 -0.63 3.59; In 29: -3.72 -0.52 -1.08", "about_this_form": ["In r²SCAN this form's highest filled level lies 0.3 to 0.7 eV under the conduction edge. "], "nuclei": [{"nucleus": "¹⁷O of atom 161", "is": "the most changed O within 4 Å", "neighbours_(and_how_many_O_each_metal_has)": "Ga at 1.93 Å (5 O), Zn at 1.98 Å (4 O), In at 2.25 Å (5 O), In at 2.37 Å (5 O)", "from_the_defect_Å": 2.55, "in_the_perfect_film": "Ga at 1.89 Å (5 O), Zn at 2.10 Å (5 O), In at 2.16 Å (5 O), In at 2.37 Å (6 O)", "moved_from_there_Å": 0.2, "in_the_perfect_film_in_r²SCAN": {"C_Q_MHz": 3.19, "η": 0.19}, "C_Q_MHz": {"r²SCAN": -3.53, "LAK": -3.4, "HSE06": -3.57}, "η": {"r²SCAN": 0.91, "LAK": 0.94, "HSE06": 0.93}}, {"nucleus": "⁷¹Ga of atom 42", "is": "a metal with a share of the trapped electrons", "neighbours": "O at 1.89, 1.90 and 1.96 Å; nearest metal In at 2.87 Å", "from_the_defect_Å": 1.43, "in_the_perfect_film": "O at 1.79, 1.83, 1.85 and 1.89 Å; nearest metal Zn at 3.06 Å", "moved_from_there_Å": 0.38, "s_electrons_gained_in_r²SCAN": 0.09, "in_the_perfect_film_in_r²SCAN": {"C_Q_MHz": 13.6, "η": 0.97}, "C_Q_MHz": {"r²SCAN": -15.3, "LAK": -16.9, "HSE06": -16.4}, "η": {"r²SCAN": 0.81, "LAK": 0.74, "HSE06": 0.78}}, {"nucleus": "¹¹⁵In of atom 11", "is": "a metal with a share of the trapped electrons", "neighbours": "O at 2.11, 2.20, 2.23, 2.37 and 2.41 Å; nearest metal Ga at 2.87 Å", "from_the_defect_Å": 1.83, "in_the_perfect_film": "O at 2.08, 2.09, 2.15, 2.21, 2.27 and 2.37 Å; nearest metal Ga at 3.04 Å", "moved_from_there_Å": 0.28, "s_electrons_gained_in_r²SCAN": 0.06, "in_the_perfect_film_in_r²SCAN": {"C_Q_MHz": 179, "η": 0.62}, "C_Q_MHz": {"r²SCAN": -143, "LAK": 143, "HSE06": 150}, "η": {"r²SCAN": 0.94, "LAK": 0.88, "HSE06": 0.93}}], "other_atoms_within_4_Å": {"columns": "the atom (and its neighbours), its distance from the defect in Å, C_Q in MHz in the perfect film in r²SCAN, the same here in r²SCAN, LAK and HSE06, and η here in r²SCAN", "rows": ["Zn 54 (4 O, was 5 O) 2.02 -25.9 -16.7 -17.2 -17.5 0.91", "O 98 (InGaZn, was In2GaZn) 2.66 2.87 4.38 4.20 4.46 0.44", "O 147 (InGa2) 2.85 4.85 4.96 4.56 5.25 0.45", "O 153 (InGaZn) 2.89 5.31 5.77 5.39 5.96 0.16", "O 135 (In2GaZn) 2.94 -1.76 0.94 0.86 0.94 0.83", "O 104 (In3) 3.02 4.42 4.98 4.57 5.29 0.08", "O 75 (In2Ga) 3.24 5.10 4.91 4.47 5.07 0.43", "O 113 (In2GaZn) 3.36 1.90 1.11 0.89 1.26 0.79", "In 32 (5 O) 3.60 294 286 282 299 0.64", "O 152 (In3Zn) 3.63 3.02 3.20 3.01 3.35 0.80", "O 119 (InGaZn) 3.70 4.40 4.11 3.79 4.30 0.47", "O 164 (In2Zn) 3.73 4.52 4.73 4.49 4.91 0.26", "In 14 (5 O) 3.77 -215 -206 -204 -217 0.40", "In 29 (6 O) 3.91 -100 -108 -107 -113 0.88"]}, "run_times": ["r²SCAN ground state, with core levels and field gradients, in VASP, 2 runs (170 to 171 atoms): 761 to 950 s each on 16 vCPUs (AMD EPYC).", "LAK ground state, with core levels and field gradients, in VASP (170 atoms): 902 s on 16 vCPUs (Intel Xeon).", "HSE06 ground state, with core levels and field gradients, in VASP (170 atoms): 3,403 s on 16 vCPUs (AMD EPYC)."]}